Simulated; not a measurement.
{"formula": "CoFeF5", "space_group": "Immm", "property": "refractive index and optical absorption", "method": {"name": "r²SCAN+U by independent particles, moved to HSE06's gap, without excitons, local fields, phonons or spin–orbit coupling", "program": "dft", "known_error": "We have no test on magnets, and in our tests on 54 other crystals with direct gaps over 1.2 eV, it missed the refractive index measured below the gap by 3% on average."}, "notes": ["In a magnet one shift for all transitions is crude, and those within an ion's own shell, which colour many such crystals, are missing. Its magnetic order, with its orbitals, has less symmetry than the given structure, and so adds to any difference between polarisations. Domains, or warmth, would average that part out.", "The onsets share the error of HSE06's gap. In our tests on 44 magnetic insulators of 3d metals, HSE06 missed the measured gap, mostly an edge of absorption, by 0.7 eV on average, and was usually too wide.", "The remaining notes are on the crystal's structure and ground state.", "In our tests on five chlorides and bromides, the gap in r²SCAN with a U was up to 1.5 eV too narrow. We have tested no fluoride, whose gap may be several eV too narrow.", "r²SCAN+U can choose the wrong magnetic order, or give one to a crystal that really has none."], "caution": "Some of these results are doubtful; see the notes after them.", "values": {"refractive_index_at_long_wavelengths": 1.57, "electronic_permittivity": 2.46, "refractive_index_at_589_nm": 1.59, "refractive_index_at_589_nm_by_polarisation": {"along a": 1.58, "along b": 1.57, "along c": 1.63}, "birefringence_at_long_wavelengths": 0.055, "birefringence_at_589_nm": 0.065, "abbe_number": 31, "onset_of_direct_absorption_at_1_per_μm_eV": 3.68, "onset_above_band_gap_eV": 0.08, "onset_of_direct_absorption_at_10_per_μm_eV": 4.94, "direct_absorption_at_589_nm_per_μm": 0, "efficiency_of_an_ideal_solar_cell_0.5_μm_thick_by_direct_absorption_percent": 0.3}, "structure": {"cell": {"a": 3.742, "b": 6.35, "c": 7.683}, "sites": [["Co", "2a", 0, 0, 0], ["Fe", "2c", 0.5, 0.5, 0], ["F", "2d", 0.5, 0, 0.5], ["F", "4h", 0, 0.3074, 0.5], ["F", "4i", 0, 0, 0.2495]], "relaxed_in": "r²SCAN+U (U = 2.3 eV on Co and 2.5 eV on Fe)", "starting_structure": "a calculated one from the Alexandria database"}, "ground_state": {"method": "r²SCAN+U", "program": "dft", "energy_above_hull_meV_per_atom": 76, "magnetic_order": "antiferromagnetic"}, "notes_on_the_results": {"notes": ["Every transition is moved up by 0.94 eV, which makes the least direct gap 3.62 eV, as in HSE06. That is also its band gap, to within 0.02 eV.", "The transition across r²SCAN+U's least direct gap is forbidden or nearly so: its Kane energy 2|p|²/m is under 0.01 eV. No transition at that point up to 3.0 eV higher has a mean Kane energy of 1 eV.", "Some polarisation reaches 1 per μm at 3.67 eV, but from 3.78 to 4.12 eV none does, and only at 4.68 eV do they all. By axis, it is first reached at 3.68 eV along a, 3.67 eV along b and 4.68 eV along c. In between, the strongest absorption falls back to 0.00 per μm, at 3.91 eV.", "Up to 11 eV, the mean ε₂, smoothed by 0.1 eV, has 6 peaks, of which the lowest in energy and the most prominent are 0.84 at 5.0 eV, 2.0 at 6.2 eV, 1.9 at 6.8 eV and 1.4 at 9.4 eV.", "The order of its spins splits polarisations that the given structure makes alike, so the spread of the onsets is unsure, and the birefringence may owe something to that order.", "A weaker band lies below the main absorption, and the onset at 1 per μm may be either's.", "The remaining notes are on the crystal's structure and ground state.", "In its magnetic order, a distortion strains the crystal by up to 1.5% and shifts atoms by up to 0.06 Å, which is averaged out in the structure that is given."]}, "run_times": {"this_property": ["HSE06 single point with band energies (14 atoms, 45 k-points, bands at 7 k-points, spin-polarised): 42 s on 16 vCPUs (AMD EPYC).", "r²SCAN+U single point with independent-particle optics (14 atoms, 243 k-points, 129 bands, k·p interpolation between the k-points, spin-polarised): 50 s on 16 vCPUs (AMD EPYC).", "r²SCAN+U single point with independent-particle optics (14 atoms, 243 k-points, 1 k-point for the optics, 42 empty bands, spin-polarised): 38 s on 16 vCPUs (Intel Xeon).", "Together these used 35 vCPU-minutes."]}}